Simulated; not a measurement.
{"formula": "Ti5P3", "space_group": "P6_3/mcm", "property": "phonon spectrum", "method": {"name": "harmonic phonons by finite displacements in r²SCAN", "program": "The DFT code for the forces and phonopy 4.13 for the interpolation, with our own scripts for the force constants and sums", "known_error": "In our tests on crystals that r²SCAN makes magnetic metals, the highest optical frequency at Γ, without any longitudinal shift, was typically 4% from the measured one and at worst 19% (12 crystals), but it gave a stable ferromagnet (hcp Co) a large imaginary mode in two programs."}, "notes": ["The force constants are from frozen waves at 6 distinct wavevectors, on a superlattice that is at least 14 Å across.", "The electrons are smeared by 0.15 eV, which weakens any anomaly that comes from the Fermi surface.", "The sums over the modes are given whether or not the crystal survives to each temperature, and leave out anharmonicity, thermal expansion, the electrons' part and the spins' part.", "The k-points can move a metal's low modes far: in our tests a denser mesh raised one by half in one metal, and made a large imaginary one real in another.", "The spectrum is that of this magnetic state, and weak moments that the real metal lacks could hide an instability.", "An instability that the Fermi surface causes between the calculated wavevectors could be missed, as could a weak one to a uniform strain.", "The Debye temperature is that of a Debye spectrum with the same mean frequency, and can lie far from the usual one, which rests on the sound waves.", "The dispersion's lines are in the reciprocal axes of the conventional cell, and run from Γ up to the wave that doubles the primitive cell. A point with * is interpolated, which is least sure for the lowest branches, and can make a real mode imaginary."], "caution": "The crystal's structure or ground state is in some doubt; see the notes after the results.", "structure": {"cell": {"a": 7.27, "c": 5.05}, "sites": [["Ti", "4d", "1/3", "2/3", 0], ["Ti", "6g", 0.2583, 0, 0.25], ["P", "6g", 0.6164, 0, 0.25]], "relaxed_in": "r²SCAN", "starting_structure": "a calculated one from the Materials Cloud three-dimensional crystals database, as copied in the data set Massive Atomic Diversity"}, "values": {"has_imaginary_modes": false, "highest_frequency_cm-1": 427, "optical_frequencies_at_gamma_cm-1": [114, 114, 149, 149, 158, 169, 169, 171, 196, 196, 199, 200, 202, 210, 227, 227, 241, 241, 242, 242, 251, 258, 262, 262, 265, 265, 277, 277, 296, 326, 326, 340, 364, 364, 364, 367, 367, 372, 392, 392, 398, 398, 410, 417, 427], "frequencies_at_zone_boundary_cm-1": {"M": [59, 70, 104, 117, 128, 138, 148, 151, 161, 167, 180, 191, 198, 203, 204, 211, 221, 221, 222, 223, 231, 248, 248, 248, 257, 258, 261, 262, 264, 265, 265, 311, 325, 329, 337, 346, 347, 359, 364, 372, 374, 391, 391, 404, 411, 412, 423, 425], "A": [102, 102, 102, 102, 158, 158, 164, 164, 164, 164, 191, 191, 212, 212, 212, 212, 225, 225, 225, 225, 236, 236, 239, 239, 262, 262, 262, 262, 283, 283, 283, 283, 303, 303, 325, 325, 362, 362, 376, 376, 376, 376, 396, 396, 396, 396, 420, 420], "L": [126, 126, 132, 132, 149, 149, 163, 163, 186, 186, 194, 194, 198, 198, 208, 208, 219, 219, 227, 227, 238, 238, 244, 244, 261, 261, 272, 272, 272, 272, 283, 283, 299, 299, 319, 319, 356, 356, 372, 372, 377, 377, 401, 401, 405, 405, 411, 411]}, "dispersion_cm-1": {"(ζ, 0, 0)": {"ζ = 0": [0, 0, 0, 114, 114, 149, 149, 158, 169, 169, 171, 196, 196, 199, 200, 202, 210, 227, 227, 241, 241, 242, 242, 251, 258, 262, 262, 265, 265, 277, 277, 296, 326, 326, 340, 364, 364, 364, 367, 367, 372, 392, 392, 398, 398, 410, 417, 427], "ζ = 1/4*": [35, 50, 99, 115, 116, 129, 138, 147, 161, 180, 195, 196, 196, 199, 199, 200, 210, 225, 226, 228, 239, 245, 245, 252, 254, 255, 261, 267, 268, 271, 274, 304, 326, 328, 341, 349, 349, 363, 366, 376, 378, 386, 392, 400, 401, 417, 418, 426], "ζ = 1/2": [59, 70, 104, 117, 128, 138, 148, 151, 161, 167, 180, 191, 198, 203, 204, 211, 221, 221, 222, 223, 231, 248, 248, 248, 257, 258, 261, 262, 264, 265, 265, 311, 325, 329, 337, 346, 347, 359, 364, 372, 374, 391, 391, 404, 411, 412, 423, 425]}, "(ζ, ζ, 0)": {"ζ = 0": [0, 0, 0, 114, 114, 149, 149, 158, 169, 169, 171, 196, 196, 199, 200, 202, 210, 227, 227, 241, 241, 242, 242, 251, 258, 262, 262, 265, 265, 277, 277, 296, 326, 326, 340, 364, 364, 364, 367, 367, 372, 392, 392, 398, 398, 410, 417, 427], "ζ = 1/3*": [80, 80, 103, 103, 125, 138, 143, 143, 147, 189, 189, 195, 195, 195, 211, 211, 224, 226, 231, 231, 236, 236, 246, 247, 255, 255, 255, 255, 258, 260, 273, 317, 317, 331, 342, 345, 345, 354, 362, 362, 390, 390, 401, 402, 402, 409, 426, 426], "ζ = 1/2": [59, 70, 104, 117, 128, 138, 148, 151, 161, 167, 180, 191, 198, 203, 204, 211, 221, 221, 222, 223, 231, 248, 248, 248, 257, 258, 261, 262, 264, 265, 265, 311, 325, 329, 337, 346, 347, 359, 364, 372, 374, 391, 391, 404, 411, 412, 423, 425]}, "(0, 0, ζ)": {"ζ = 0": [0, 0, 0, 114, 114, 149, 149, 158, 169, 169, 171, 196, 196, 199, 200, 202, 210, 227, 227, 241, 241, 242, 242, 251, 258, 262, 262, 265, 265, 277, 277, 296, 326, 326, 340, 364, 364, 364, 367, 367, 372, 392, 392, 398, 398, 410, 417, 427], "ζ = 1/4": [49, 49, 125, 127, 127, 135, 135, 158, 177, 185, 185, 188, 188, 196, 200, 219, 222, 223, 223, 234, 234, 235, 235, 265, 265, 265, 267, 267, 268, 273, 273, 286, 307, 307, 342, 352, 364, 370, 370, 374, 374, 389, 394, 394, 397, 397, 419, 420], "ζ = 1/2": [102, 102, 102, 102, 158, 158, 164, 164, 164, 164, 191, 191, 212, 212, 212, 212, 225, 225, 225, 225, 236, 236, 239, 239, 262, 262, 262, 262, 283, 283, 283, 283, 303, 303, 325, 325, 362, 362, 376, 376, 376, 376, 396, 396, 396, 396, 420, 420]}}, "density_of_states": {"bin_width_cm-1": 25, "percent_of_modes": [0, 0, 1, 2, 4, 7, 6, 8, 10, 12, 13, 5, 4, 4, 8, 7, 9, 0]}, "mean_frequency_cm-1": 261, "mean_frequency_by_element_cm-1": {"Ti": 232, "P": 308}, "debye_temperature_of_the_mean_frequency_K": 500, "widest_gap_cm-1": 0, "zero_point_energy_meV_per_atom": 48.5, "vibrational_free_energy_meV_per_atom": {"50 K": 48, "100 K": 47, "200 K": 37, "298 K": 18, "600 K": -82, "1000 K": -271}, "vibrational_entropy_J_per_K_mol_atoms": {"50 K": 0.9, "100 K": 4.8, "200 K": 14.8, "298 K": 22.8, "600 K": 39.0, "1000 K": 51.4}, "isochoric_heat_capacity_J_per_K_mol_atoms": {"50 K": 2.5, "100 K": 9.7, "200 K": 18.5, "298 K": 21.6, "600 K": 24.1, "1000 K": 24.6}, "isochoric_specific_heat_at_298_K_J_per_g_K": 0.521, "mean_on_site_force_constant_N_per_m": {"Ti": 172, "P": 188}, "rms_displacement_along_one_axis_at_298_K_Å": {"Ti": 0.072, "P": 0.069}, "rms_displacement_along_one_axis_at_0_K_Å": {"Ti": 0.042, "P": 0.045}, "rms_displacement_by_axis_at_298_K_Å": {"Ti": {"c": 0.081, "perpendicular to c": 0.067}, "P": {"c": 0.076, "perpendicular to c": 0.065}}}, "ground_state": {"method": "r²SCAN", "program": "dft", "energy_above_hull_meV_per_atom": 33, "magnetic_order": "ferromagnetic", "kind_of_order_is_decided_in_this_method": false}, "notes_on_the_results": {"notes": ["The zone's boundary is listed only where a wave doubles the cell. The softest mode there has 78% of its kinetic energy on Ti and 22% on P, and moves the atoms mostly along c. Ti moves furthest.", "The spectrum has no gap wider than 6 cm⁻¹.", "The forces are those of its calculated ferromagnetic order at 0 K.", "The remaining notes are on the crystal's structure and ground state.", "Another structure of this formula, one from the Materials Project in space group Pnma, lies 11 meV per atom below the crystal.", "The magnetic order is undecided, since the lowest states are too close to rank with confidence. DFT often gives a metal weak moments that the real one lacks, so this one's may not be real."]}, "run_times": {"this_property": ["r²SCAN single point, 25 runs (spin-polarised): from 34 s (16 atoms, 576 k-points) to 16 min (32 atoms, 288 k-points) on 16 vCPUs (Intel Xeon), summing to 3.5 h.", "r²SCAN single point, 10 runs (64 atoms, 144 k-points, spin-polarised): 9.7 to 19 min each on 32 vCPUs (Intel Xeon), summing to 2.1 h.", "phonopy, phonon spectrum and thermal properties from given force constants (16 atoms): 2 s on 4 vCPUs (Intel Xeon).", "phonopy, phonon density of states from given force constants (16 atoms): 2 s on 4 vCPUs (Intel Xeon).", "phonopy, phonon dispersion from given force constants (16 atoms): 2 s on 4 vCPUs (Intel Xeon).", "Together these used 125 vCPU-hours."]}}